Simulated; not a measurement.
{"material": "amorphous SiO₂/largely crystalline HfO₂ with an oxide layer of 75% Ho and 25% U", "family": "dipole layers between amorphous silica and largely crystalline hafnia", "design": {"dopant": "U", "codopant": "Ho", "share": 75}, "added_cations_1e14_per_cm2": {"Ho": 5.44, "U": 1.81}, "method": "Learned potentials made this structure. NEP89 quenched the two films, and PET-MAD relaxed them, and then, with every mass set to 25 u, melted the middle of the stack at 5000 K, held it at 3200 K for 4.5 ps, cooled it to 1400 K in 9 ps and then to 100 K, and relaxed it. r²SCAN in our DFT code at 500 eV (PAW, Γ point, dipole correction) then relaxed it for up to 12 steps, towards 0.12 eV/Å. Atoms tagged 0 stayed where the potentials put them, and those tagged 2 moved as one body. The undoped stacks' and crystalline oxides' values were calculated beforehand in our DFT code, with the same PAW files. A threshold shift is the vacuum step of a blank, which is the same stack with a layer of HfO₂, less this stack's. The learned potential is poor for open 4f shells, so it melted Y in place of Ho, and only the DFT relaxation tells the two apart. There Ho is trivalent, with its 4f electrons held in the core, so their levels are left out of the gap.", "check_against_measurements": "This method missed its check: for six elements, differences between mean shifts were 0.32 V off, where 0.25 was allowed and predicting no change gives 0.44. That supports a large change's direction, and not its size. The other quantities are unchecked. No measured shift was compared for Ho. No measured shift was compared for U.", "limits": "There is no silicon channel, gate metal or fixed charge, and the layer was put at the interface by hand. The potentials have no explicit long-range electrostatics. PET-MAD's energies favour large dipoles more than r²SCAN's do, so it probably exaggerates differences between layers. The slab's free faces can set its gap. The melt's height is fixed by an assumed volume for each oxide, which the added thickness mostly repeats.", "note": "This is one small glass. Its step scatters from glass to glass by 0.6 to 1.2 V, depending on the layer, so only the mean of many is a prediction. A state's shares are as our DFT code divides it among the atoms, and another division would give other shares.", "caution": "Some of these results are doubtful; see the notes after them.", "zero_of_the_shifts": "The blank only adds HfO₂ to HfO₂, which should shift nothing, yet its vacuum step lies 0.26 ± 0.05 V from that of the stack with no layer, for an unknown cause. So the zero of these shifts is unsure by about that much, and those from the blank were mostly more negative than the measured ones. This layer's mean shift is negative from the blank and positive from the stack with no layer, so the calculation doesn't show which way it moves a threshold.", "threshold_shift_of_all_cells_V": {"mean": -0.225, "standard_error": 0.073, "cells": 126, "mean_from_the_stack_with_no_layer": 0.042}, "r2SCAN": {"vacuum_step_hafnia_less_silica_eV": 0.284, "slab_gap_eV": 0.631, "highest_filled_state_shares": {"Si": 0.0, "O": 0.95, "Hf": 0.05, "Ho": 0.0, "U": 0.0}, "lowest_empty_state_shares": {"Si": 0.0, "O": 0.08, "Hf": 0.0, "Ho": 0.0, "U": 0.91}, "threshold_shift_V": -0.905, "largest_force_left_eV_per_angstrom": 0.06, "dopants": {"Ho": {"effective_coordination_number": 6.05, "oxygen_bond_angstrom": 2.284, "share_of_its_oxygens_on_Si": 0.53, "share_of_its_oxygens_on_Hf": 0.43}, "U": {"effective_coordination_number": 3.72, "oxygen_bond_angstrom": 1.967, "share_of_its_oxygens_on_Si": 0.56, "share_of_its_oxygens_on_Hf": 0.11}}, "Si_O_Si_bridges": 39, "oxygens_on_one_Si": 18, "O_O_bonds": 0}, "structure_from_the_learned_potentials": {"cell_angstrom": [10.5, 10.5, 30.0], "elements": "Si O O Si Si O O O O Si O O O Si O Si O Si O O O O Si O Si Si Si Si O O Si O O O Si Si Si Si O O O O Si O O O Si O O O O O O O O Si O O O O O O O O O Si O Si O Si O Si O O O Hf O O Hf O Hf Hf Hf O O Hf Hf O Hf O O O Hf O Hf O O O O O Hf Hf O O Hf O Hf O O O O O O Hf Hf O O Hf O O O O O Hf O Hf O O O Hf O Hf O O O Hf Hf O O Hf O O O O O Ho O O O U Ho O O O Ho O O Ho U O O O Ho O Ho O O", "tags": "01111010111010101101110001110011001101001000010100111111110111100010000121221121212121122221121111212221221111211112212212112222221221121211212111111111111111111111111", "positions_angstrom": [[6.169, 8.598, 8.736], [2.121, 8.545, 11.141], [9.629, 3.027, 10.185], [1.178, 7.604, 10.24], [9.495, 7.121, 16.358], [3.147, 6.063, 6.977], [2.507, 4.904, 11.362], [7.966, 6.501, 6.234], [5.666, 7.918, 10.14], [2.772, 8.276, 12.665], [5.538, 4.883, 17.163], [3.481, 0.656, 8.397], [0.394, 4.792, 13.107], [1.668, 5.991, 7.667], [6.401, 9.562, 11.957], [1.436, 3.488, 6.368], [6.057, 1.579, 12.758], [3.02, 3.372, 11.242], [7.749, 8.847, 8.928], [2.766, 5.497, 17.15], [5.161, 1.096, 10.399], [2.166, 6.838, 13.185], [9.06, 3.06, 6.714], [9.16, 4.525, 7.358], [2.323, 1.757, 8.584], [8.458, 3.602, 11.213], [8.014, 3.537, 14.288], [1.469, 5.685, 12.306], [2.502, 4.258, 5.355], [5.231, 5.897, 5.577], [8.951, 7.994, 9.541], [6.878, 2.776, 15.187], [0.892, 1.212, 9.106], [1.892, 6.64, 9.147], [5.776, 8.072, 11.76], [1.791, 6.815, 16.947], [6.396, 6.218, 6.721], [6.454, 0.088, 13.238], [6.425, 4.864, 7.658], [9.197, 1.808, 7.747], [4.617, 3.401, 11.496], [5.918, 7.503, 7.577], [6.14, 3.351, 7.081], [2.119, 2.193, 7.032], [5.834, 2.175, 8.151], [2.801, 2.838, 9.706], [3.899, 4.96, 6.004], [6.583, 6.97, 12.737], [10.445, 3.09, 5.773], [4.702, 3.563, 6.332], [4.32, 7.953, 12.37], [7.076, 2.914, 10.701], [8.462, 5.165, 11.276], [2.869, 7.918, 16.443], [7.581, 5.11, 14.105], [5.747, 2.276, 11.334], [8.568, 3.046, 12.815], [9.125, 0.537, 10.177], [7.493, 2.953, 6.199], [4.969, 5.012, 14.155], [8.589, 8.015, 11.127], [0.005, 8.604, 9.662], [2.264, 2.567, 12.417], [9.209, 6.753, 8.565], [0.376, 6.528, 6.747], [5.028, 0.92, 8.815], [0.473, 6.544, 11.281], [9.854, 1.72, 9.23], [5.696, 10.062, 8.315], [9.309, 6.097, 7.117], [1.32, 4.409, 7.728], [6.153, 6.06, 14.137], [7.447, 10.139, 22.827], [1.666, 3.626, 15.33], [2.193, 2.403, 24.593], [5.697, 3.775, 23.118], [10.476, 1.109, 12.493], [10.152, 8.706, 13.067], [3.949, 6.358, 24.22], [9.905, 1.415, 17.47], [2.197, 3.773, 23.12], [5.982, 0.07, 18.369], [9.196, 9.025, 23.12], [4.423, 0.503, 19.645], [5.7, 5.213, 24.644], [8.092, 2.25, 16.922], [0.54, 7.704, 20.454], [7.445, 7.613, 22.636], [0.449, 6.36, 24.22], [0.444, 7.612, 22.636], [9.197, 7.654, 24.593], [5.714, 8.29, 20.996], [2.543, 9.963, 19.199], [5.698, 10.463, 24.643], [2.345, 4.947, 19.207], [7.706, 0.271, 17.077], [7.131, 5.877, 19.552], [9.366, 3.815, 20.919], [2.194, 7.653, 24.595], [1.919, 1.246, 19.966], [2.196, 9.024, 23.122], [7.448, 6.36, 24.22], [3.942, 7.612, 22.637], [9.262, 8.812, 21.041], [0.447, 1.11, 24.218], [0.447, 10.137, 22.83], [0.23, 2.405, 20.521], [4.36, 5.762, 19.428], [2.311, 8.837, 21.013], [5.412, 9.305, 16.987], [0.443, 2.361, 22.634], [3.584, 1.725, 15.86], [0.563, 3.817, 18.843], [9.252, 4.958, 19.078], [7.61, 7.72, 20.495], [9.197, 10.463, 24.644], [3.94, 2.361, 22.634], [6.002, 4.258, 18.978], [0.448, 4.889, 22.831], [2.198, 10.462, 24.644], [2.207, 3.601, 20.979], [5.694, 2.404, 24.589], [9.437, 6.526, 20.265], [3.908, 7.356, 20.604], [2.2, 5.212, 24.645], [3.947, 1.11, 24.218], [9.194, 2.404, 24.589], [3.947, 4.888, 22.83], [5.694, 7.654, 24.592], [9.197, 3.775, 23.118], [3.478, 3.26, 18.677], [7.448, 1.111, 24.216], [3.946, 10.137, 22.83], [9.498, 0.993, 20.042], [9.09, 5.878, 17.304], [5.696, 9.025, 23.119], [3.758, 2.292, 20.442], [7.442, 2.364, 22.633], [5.42, 3.432, 20.763], [9.349, 10.207, 18.528], [9.198, 5.213, 24.644], [7.445, 9.41, 19.232], [7.448, 4.89, 22.828], [1.162, 6.717, 18.501], [3.837, 8.38, 18.925], [7.332, 9.039, 15.61], [0.908, 1.18, 15.068], [2.107, 6.284, 20.75], [7.953, 3.588, 18.416], [9.534, 10.017, 11.927], [4.702, 6.978, 17.245], [8.71, 7.334, 14.942], [8.022, 10.407, 13.684], [2.594, 9.471, 13.663], [4.761, 3.474, 15.713], [0.55, 6.881, 15.932], [2.303, 0.033, 17.372], [1.718, 2.089, 17.085], [0.742, 2.681, 13.938], [0.57, 9.257, 19.096], [5.598, 10.08, 14.476], [6.03, 7.142, 15.344], [3.521, 10.038, 15.534], [6.115, 2.072, 17.889], [9.032, 6.553, 12.799], [9.134, 8.537, 17.114], [9.268, 3.19, 15.281]]}, "structure_after_r2SCAN": {"cell_angstrom": [10.5, 10.5, 30.0], "elements": "Si O O Si Si O O O O Si O O O Si O Si O Si O O O O Si O Si Si Si Si O O Si O O O Si Si Si Si O O O O Si O O O Si O O O O O O O O Si O O O O O O O O O Si O Si O Si O Si O O O Hf O O Hf O Hf Hf Hf O O Hf Hf O Hf O O O Hf O Hf O O O O O Hf Hf O O Hf O Hf O O O O O O Hf Hf O O Hf O O O O O Hf O Hf O O O Hf O Hf O O O Hf Hf O O Hf O O O O O Ho O O O U Ho O O O Ho O O Ho U O O O Ho O Ho O O", "tags": "01111010111010101101110001110011001101001000010100111111110111100010000121221121212121122221121111212221221111211112212212112222221221121211212111111111111111111111111", "positions_angstrom": [[6.169, 8.598, 8.736], [2.186, 8.584, 11.085], [9.691, 3.057, 10.125], [1.218, 7.645, 10.212], [9.784, 7.149, 16.149], [3.147, 6.063, 6.977], [2.602, 4.972, 11.295], [7.966, 6.501, 6.234], [5.671, 7.88, 10.108], [2.847, 8.328, 12.618], [5.927, 4.971, 16.965], [3.481, 0.656, 8.397], [0.49, 4.814, 13.037], [1.668, 5.991, 7.667], [6.443, 9.564, 11.85], [1.436, 3.488, 6.368], [6.209, 1.604, 12.65], [3.117, 3.439, 11.169], [7.749, 8.847, 8.928], [3.121, 5.519, 16.856], [5.165, 1.115, 10.39], [2.23, 6.892, 13.128], [9.06, 3.06, 6.714], [9.16, 4.525, 7.358], [2.323, 1.757, 8.584], [8.504, 3.641, 11.11], [8.125, 3.56, 14.16], [1.56, 5.73, 12.253], [2.502, 4.258, 5.355], [5.231, 5.897, 5.577], [8.98, 8.02, 9.511], [7.02, 2.793, 15.057], [0.892, 1.212, 9.106], [1.892, 6.64, 9.147], [5.828, 8.067, 11.718], [2.111, 6.826, 16.668], [6.396, 6.218, 6.721], [6.608, 0.105, 13.1], [6.425, 4.864, 7.658], [9.197, 1.808, 7.747], [4.718, 3.467, 11.396], [5.918, 7.503, 7.577], [6.14, 3.351, 7.081], [2.119, 2.193, 7.032], [5.834, 2.175, 8.151], [2.831, 2.873, 9.657], [3.899, 4.96, 6.004], [6.676, 6.95, 12.615], [10.445, 3.09, 5.773], [4.702, 3.563, 6.332], [4.389, 7.953, 12.361], [7.137, 2.937, 10.574], [8.511, 5.203, 11.152], [3.182, 7.939, 16.177], [7.731, 5.14, 13.979], [5.822, 2.312, 11.255], [8.655, 3.069, 12.682], [9.122, 0.54, 10.153], [7.493, 2.953, 6.199], [5.118, 5.012, 14.114], [8.696, 8.067, 11.114], [0.046, 8.63, 9.601], [2.388, 2.629, 12.348], [9.209, 6.753, 8.565], [0.376, 6.528, 6.747], [5.028, 0.92, 8.815], [0.527, 6.588, 11.259], [9.854, 1.72, 9.23], [5.696, 10.062, 8.315], [9.309, 6.097, 7.117], [1.32, 4.409, 7.728], [6.294, 6.065, 14.042], [7.836, 10.173, 22.557], [1.763, 3.63, 15.254], [2.583, 2.438, 24.323], [6.087, 3.809, 22.847], [10.619, 1.148, 12.356], [10.37, 8.772, 12.985], [4.338, 6.393, 23.95], [10.193, 1.456, 17.3], [2.586, 3.808, 22.85], [6.32, 0.077, 18.196], [9.586, 9.059, 22.85], [4.748, 0.522, 19.431], [6.089, 5.247, 24.374], [8.348, 2.259, 16.76], [0.902, 7.722, 20.198], [7.835, 7.647, 22.366], [0.838, 6.394, 23.95], [0.834, 7.646, 22.366], [9.586, 7.689, 24.323], [6.08, 8.327, 20.713], [2.878, 9.996, 18.964], [6.088, 10.498, 24.373], [2.704, 4.984, 18.942], [8.006, 0.276, 16.867], [7.495, 5.954, 19.326], [9.758, 3.855, 20.644], [2.583, 7.688, 24.325], [2.265, 1.351, 19.554], [2.586, 9.058, 22.851], [7.838, 6.394, 23.949], [4.331, 7.646, 22.367], [9.652, 8.847, 20.753], [0.836, 1.145, 23.948], [0.836, 10.172, 22.56], [0.605, 2.435, 20.279], [4.714, 5.808, 19.166], [2.673, 8.879, 20.75], [5.738, 9.307, 16.832], [0.832, 2.396, 22.364], [3.745, 1.771, 15.632], [0.937, 3.835, 18.565], [9.648, 4.973, 18.828], [7.987, 7.755, 20.262], [9.586, 10.497, 24.373], [4.33, 2.396, 22.364], [6.39, 4.371, 18.773], [0.838, 4.923, 22.56], [2.587, 10.496, 24.374], [2.598, 3.64, 20.692], [6.084, 2.439, 24.319], [9.808, 6.547, 20.001], [4.272, 7.397, 20.351], [2.589, 5.246, 24.375], [4.337, 1.145, 23.948], [9.584, 2.439, 24.319], [4.337, 4.922, 22.56], [6.084, 7.689, 24.322], [9.587, 3.81, 22.848], [3.849, 3.301, 18.354], [7.837, 1.146, 23.946], [4.336, 10.172, 22.56], [9.884, 1.001, 19.87], [9.398, 5.875, 17.049], [6.086, 9.06, 22.849], [4.14, 2.351, 20.163], [7.832, 2.398, 22.363], [5.78, 3.475, 20.498], [9.69, 10.228, 18.361], [9.588, 5.248, 24.373], [7.802, 9.468, 19.039], [7.837, 4.925, 22.558], [1.497, 6.704, 18.226], [4.139, 8.398, 18.664], [7.581, 9.062, 15.473], [1.034, 1.217, 14.934], [2.476, 6.315, 20.478], [8.293, 3.622, 18.22], [9.72, 10.032, 11.847], [4.992, 7.022, 17.043], [8.94, 7.364, 14.762], [8.198, 10.399, 13.482], [2.704, 9.568, 13.56], [4.949, 3.513, 15.724], [0.837, 6.923, 15.689], [2.588, 0.037, 17.134], [1.976, 2.085, 16.996], [0.859, 2.719, 13.856], [0.926, 9.27, 18.835], [5.822, 10.107, 14.376], [6.258, 7.204, 15.186], [3.778, 10.084, 15.364], [6.411, 2.08, 17.683], [9.12, 6.543, 12.696], [9.416, 8.547, 16.92], [9.414, 3.223, 15.115]]}, "notes_on_the_results": {"known_limit": "Where our DFT code holds a lanthanide's 4f shell in the core, it uses pslibrary's PAW files with an added f projector. That projector was set by agreement with VASP, so a repeat in VASP isn't wholly independent. "}, "run_times": ["melt and quench of 2 cells with the learned potential PET-MAD, 64 runs (167 atoms): 2,405 to 5,706 s each on 4 vCPUs (AMD EPYC, Intel Xeon).", "r²SCAN relaxation in our DFT code, 128 runs (167 atoms): 357 to 2,439 s each on 16 vCPUs (AMD EPYC, Intel Xeon).", "HSE06 single point in our DFT code, 4 runs (167 atoms): 671 to 1,507 s each on 16 vCPUs (AMD EPYC, Intel Xeon)."]}